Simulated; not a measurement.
{"formula": "Ba2ScRuO6", "space_group": "Fm-3m", "property": "lattice thermal conductivity", "of": {"temperature_K": 600}, "method": {"name": "the phonons' Boltzmann equation with three-phonon, four-phonon and isotope scattering but none by spins, and wave-like tunnelling between branches, on forces from r²SCAN", "program": "The DFT code, phono3py 4.13 and FourPhonon 1.3, with our own scripts for the force constants", "known_error": "In our test of r²SCAN near 300 K on 44 crystals that are bonded in three dimensions, it lay typically 13% above single crystals' measured values and 50% above polycrystals', and one in ten was off by a factor of 2. None of those was a metal or a magnet, or held hydrogen."}, "notes": ["The crystal is taken as perfectly ordered, and any mixing of its elements on one kind of site, as in a solid solution, would usually lower the conductivity, and greatly if their masses differ widely.", "The conductivity is a mean over directions, for the perfect lattice as it is at 0 K, whether or not that survives to this temperature.", "The force constants were fitted to the forces in 26 randomly displaced supercells, with Born charges found by perturbation theory with PBEsol+U, on the crystal as relaxed in that, with a U of 3.5 eV on Ru.", "The strongest bonds set the cubic forces' share, which says little of a loosely held atom.", "The carriers' medians are weighted by the heat that each mode carries, and that of the free path needn't be the product of the other two. These medians follow whichever modes still carry the heat, so more scattering can raise them.", "Branches are counted from the lowest at each wavevector.", "The phonons' mesh has 729 wavevectors, and a listed mode's share of the heat is that of all its equivalent wavevectors together. The modes nearest Γ also stand for the longer waves that the mesh misses, so their shares, and those of the lowest frequencies, depend on the mesh.", "Tunnelling between branches is in the conductivity, and is left out of the shares of the heat and of the medians.", "The heat capacity and the diffusivity too are the vibrations' alone.", "Wavevectors q are in the reciprocal axes of the conventional cell.", "The remaining notes are on the crystal's structure and ground state.", "r²SCAN can choose the wrong magnetic order, or give one to a crystal that really has none."], "caution": "The crystal's structure or ground state is in some doubt; see the notes after the results.", "values": {"conductivity_W_per_m_K": 4.6, "isotopically_pure_conductivity_W_per_m_K": 4.6, "conductivity_in_100_nm_grains_W_per_m_K": 3.3, "frequency_below_which_heat_is_carried_in_100_nm_grains_cm-1": {"50%": 91, "90%": 304}, "percent_of_heat_by_the_lowest_three_branches_in_100_nm_grains": 58, "lattice_thermal_diffusivity_mm2_per_s": 1.6, "isochoric_heat_capacity_MJ_per_m3_K": 2.9, "heat_carriers": {"median_free_path_nm": 30, "median_speed_km_per_s": 3.2, "median_lifetime_ps": 8.7, "percent_of_heat_capacity_that_carries_half_the_heat": 0.61}, "frequency_below_which_heat_is_carried_cm-1": {"50%": 59, "90%": 240}, "percent_of_heat_by_frequency_cm-1": {"0 to 50": 23, "50 to 100": 46, "100 to 150": 6, "150 to 200": 11, "200 to 250": 5, "250 to 300": 2, "300 to 350": 3, "over 350": 5}, "percent_of_heat_by_branch": {"1": 20, "2": 22, "3": 28, "4": 2, "5": 0, "6": 3, "7 to 30": 25}, "modes_that_carry_the_most_heat": [{"branch": 3, "at": "q = (1/9, 1/9, 1/9)", "equivalent_wavevectors": 8, "frequency_cm-1": 52, "speed_km_per_s": 6.2, "lifetime_ps": 27, "percent_of_heat": 15.1}, {"branch": 3, "at": "q = (2/9, 0, 0)", "equivalent_wavevectors": 6, "frequency_cm-1": 59, "speed_km_per_s": 5.9, "lifetime_ps": 13, "percent_of_heat": 4.5}, {"branch": 2, "at": "q = (1/9, 1/9, 1/9)", "equivalent_wavevectors": 8, "frequency_cm-1": 30, "speed_km_per_s": 3.7, "lifetime_ps": 21, "percent_of_heat": 4.2}, {"branch": 1, "at": "q = (1/9, 1/9, 1/9)", "equivalent_wavevectors": 8, "frequency_cm-1": 30, "speed_km_per_s": 3.7, "lifetime_ps": 21, "percent_of_heat": 4.2}, {"branch": 1, "at": "q = (2/9, 0, 0)", "equivalent_wavevectors": 6, "frequency_cm-1": 35, "speed_km_per_s": 3.6, "lifetime_ps": 30, "percent_of_heat": 4.0}, {"branch": 2, "at": "q = (2/9, 0, 0)", "equivalent_wavevectors": 6, "frequency_cm-1": 35, "speed_km_per_s": 3.6, "lifetime_ps": 30, "percent_of_heat": 4.0}, {"branch": 2, "at": "q = (2/9, 2/9, 0)", "equivalent_wavevectors": 12, "frequency_cm-1": 48, "speed_km_per_s": 3.4, "lifetime_ps": 20, "percent_of_heat": 3.9}, {"branch": 2, "at": "q = (1/3, 1/9, 1/9)", "equivalent_wavevectors": 24, "frequency_cm-1": 55, "speed_km_per_s": 3.2, "lifetime_ps": 12, "percent_of_heat": 3.6}], "heat_capacity_weighted_anharmonic_linewidth_percent_of_frequency": 3.8, "cubic_forces_at_classical_thermal_displacements_percent_of_harmonic": 22, "four_phonon_percent_of_heat_carrying_phonons_scattering": 10, "tunnelling_percent_of_conductivity": 9}, "structure": {"cell": {"a": 8.138}, "sites": [["Ba", "8c", 0.25, 0.25, 0.25], ["Sc", "4a", 0, 0, 0], ["Ru", "4b", 0.5, 0.5, 0.5], ["O", "24e", 0.2587, 0, 0]], "relaxed_in": "r²SCAN", "starting_structure": "a calculated one from the Alexandria database"}, "ground_state": {"method": "r²SCAN", "program": "dft", "energy_above_hull_meV_per_atom": 0, "magnetic_order": "antiferromagnetic"}, "notes_on_the_results": {"notes": ["The forces are those of the antiferromagnetic state that was calculated, at 0 K. Its spins then have less symmetry than the crystal, so the fit averages the force constants over their domains, and misses the harmonic forces by 1.8%. Heat that the spins carry is left out, and so is their scattering of phonons. That scattering would lower the lattice's part, above all where the spins are disordered. In our test at 300 K, MnF₂, MnO and MnTe, and NiO and Fe₂O₃ with a U, came out at 0.7 to 1.4 times their measured conductivities, but Cr₂O₃ at 3.4 times.", "The conductivity would be 11% higher without four-phonon scattering, and 1% lower in the relaxation-time approximation.", "Our own correction for the longest sound waves, which phono3py's mesh samples poorly, gives 16% of the conductivity.", "The grains' walls are taken to scatter every phonon. The conductivity in grains includes 0.41 W/(m K) of tunnelling, which was calculated again with the walls' scattering added to the modes' widths.", "Tunnelling isn't calculated again for the mean values without four-phonon scattering and with one isotope of each element, but is held at 0.41 W/(m K).", "By the fitted force constants, the lowest optical mode at Γ is 122 cm⁻¹, with 100% of its kinetic energy on Ba; and the lowest mode of the waves that double the cell, at X, is 96 cm⁻¹, moving the atoms mostly along the wavevector, with 100% of its kinetic energy on Ba. A mode can be low because its atoms are heavy, so these shares needn't show which atom is held most loosely.", "A separate calculation of its harmonic spectrum, by frozen waves, found no imaginary mode at its own wavevectors.", "The remaining notes are on the crystal's structure and ground state.", "Without a U, the gap in r²SCAN of a compound with moments on an open d shell can be several times too narrow.", "The ground state leaves out spin–orbit coupling, which is strong on Ru, and can change or remove the moments, and with them the order and any gap."]}, "run_times": {"this_property": ["Drawing of randomly displaced supercells: 2 s on 4 vCPUs (AMD EPYC).", "r²SCAN single point, 30 runs (spin-polarised): from 14 s (60 atoms, 2×2×2 k-mesh) to 75 s (100 atoms, 12 k-points) on 16 vCPUs (AMD EPYC), summing to 18 min.", "PBEsol+U single point, 3 runs (20 atoms, spin-polarised): from 10 s (36 k-points) to 32 s (256 k-points) on 4 vCPUs (AMD EPYC), summing to 69 s.", "PBEsol+U relaxation (20 atoms, 64 k-points, spin-polarised, 5 steps): 12 s on 16 vCPUs (AMD EPYC).", "PBEsol+U single point with band energies, 2 runs (20 atoms, 150 k-points, spin-polarised): 15 s (bands at 19 k-points) and 20 s (bands at 80 k-points) on 16 vCPUs (AMD EPYC).", "PBEsol+U single point with band energies (20 atoms, 150 k-points, bands at 6 k-points, spin-polarised): 28 s on 4 vCPUs (AMD EPYC).", "PBEsol+U DFPT permittivity and Born charges with their ground state (20 atoms, 96 k-points, further k-points of its own for the field's response, spin-polarised): 70 s on 16 vCPUs (AMD EPYC).", "phono3py and FourPhonon, phonon Boltzmann transport with three-phonon scattering and randomly sampled four-phonon processes, after a fit of force constants to given forces (10 atoms, 729 three-phonon q-points): 61 s on 16 vCPUs (AMD EPYC).", "Together these used 5.7 vCPU-hours."]}}